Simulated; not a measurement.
{"material": "amorphous As₁₇Ge₁₀Se₇₃", "nominal_atomic_percent": {"As": 17.0, "Ge": 10.0, "Se": 73.0}, "how_its_cells_were_made": "A learned potential (a NEP) cooled 6 melts of about 100 atoms (starting temperature 1200 K) at 0.7 K/ps, under 0.3 GPa, and another, PET-MAD, annealed them. VASP, in r²SCAN+rVV10 without spin, then relaxed each glass's atoms and volume at 0 K. The melts were cooled under a load, which was chosen to bring six trial glasses near their measured densities. So fast a quench leaves more disorder than a real glass has, and the composition may really crystallise or unmix.", "cells": 6, "density": {"method": "The volume that VASP's r²SCAN+rVV10 gave after the learned potential's quench.", "known_error": "It was about 4% under the measured density in 32 chalcogenide glasses and films.", "g_per_cm3": 4.26}, "thermal_conductivity": {"method": "Calculated by the harmonic theory of Allen and Feldman, in r²SCAN+rVV10 without spin, by our plane-wave PAW DFT code. That relaxed each cell's atoms again at its volume, to 0.003 eV/Å, and found its force constants by perturbation theory, at 300 eV and Γ. They were interpolated to 4×4×4 wavevectors, with the long-ranged forces of the Born charges. A mode's diffusivity sums its couplings to the others by the heat flux, and we gave that sum's delta function a Gaussian's standard deviation of 0.35 to 0.39 meV, which is four spacings of the lower half of the modes. The modes have Bose–Einstein statistics, and the structure is frozen at every temperature. Anharmonicity, the long free paths of sound waves, any electrons' heat and a film's interfaces are left out.", "known_error": "It usually reads low, and it failed its check on changes. For about 35 chalcogenide glasses and films at room temperature, it gave a median of about 0.75 of the measured value, and 0.6 to 1.15 for eight in ten. Most bulk selenides read about 0.7, as did Ge₂Sb₂Te₅, the best-measured film, while one laboratory's films and two Te-rich glasses mostly read high. It followed the changes among bulk Ge–Ga–Se glasses, but among like tellurides it did worse than assuming none. Other temperatures are unchecked, and many such glasses soften or crystallise below 600 K.", "numerical_tests": "In tests on about ten chalcogenide cells, another k-point moved the value at 300 K by up to 4%, and the recommended 500 eV by about 1% at most. Leaving out the Born charges' forces lowered it by 2 to 6%. VASP's force constants, with our own sum, gave 7% more in one cell. Twice the atoms moved GeSe₂'s by −1 ± 3%.", "cautions": ["Some of these results are doubtful; see the notes after them."], "at_300_k_w_per_m_k": 0.143, "its_standard_error_over_the_cells": 0.004, "by_cell_at_300_k_w_per_m_k": {"1": 0.14, "2": 0.147, "3": 0.133, "4": 0.162, "5": 0.141, "6": 0.136}, "thermal_diffusivity_at_300_k_mm2_per_s": 0.11, "by_temperature_w_per_m_k": {"100 K": 0.13, "150 K": 0.137, "200 K": 0.141, "250 K": 0.142, "300 K": 0.143, "400 K": 0.144, "500 K": 0.145, "600 K": 0.145}, "notes_on_the_results": {"cautions": ["In cell 6, some interpolated modes away from Γ are imaginary, and are left out."]}}, "minimum_thermal_conductivity": {"method": "Cahill and Pohl's formula, for comparison, with the speeds of sound from Voigt's averages of VASP's r²SCAN+rVV10 elastic constants. For those a learned potential proposed how the ions follow a strain.", "known_error": "It reads high. For about 35 chalcogenides, the value at 300 K was a median 1.3 times the measured one, and 1.1 to 2.1 for eight in ten. Such cells' Young's moduli average about 14% under the measured ones, so the speeds are probably a little low.", "longitudinal_and_transverse_speeds_km_per_s": [2.06, 1.08], "at_300_k_w_per_m_k": 0.24, "at_high_temperature_w_per_m_k": 0.24}, "thermodynamics": {"method": "Our harmonic sums over the same r²SCAN+rVV10 modes of our DFT code, at constant volume.", "known_error": "They weren't checked against measurements. They leave out anharmonicity, expansion, the glass transition and the configurational entropy.", "heat_capacity_j_per_g_k": {"100 K": 0.223, "150 K": 0.265, "200 K": 0.286, "250 K": 0.298, "300 K": 0.305, "400 K": 0.312, "500 K": 0.315, "600 K": 0.317}, "vibrational_entropy_at_300_k_j_per_k_and_mole_of_atoms": 42.2, "zero_point_energy_mev_per_atom": 26.5}, "vibrations": {"method": "Our sums over the same harmonic r²SCAN+rVV10 modes and Allen–Feldman diffusivities of our DFT code, with the cells pooled. A participation ratio is 1 where all atoms share a mode's energy equally.", "known_error": "They weren't checked against measurements. In four cells of various glasses, VASP's wavenumbers agreed within about 5 cm⁻¹ (root mean square). So small a cell describes the lowest band poorly, and overstates a localised mode's participation ratio.", "columns": ["per cent of the modes", "their mean diffusivity in mm²/s", "per cent of the conductivity at 300 K", "their mean participation ratio at Γ", "per cent of the infrared intensity at Γ, by the Born charges of every cell"], "by_wavenumber_per_cm": {"0 to 20": [3.7, 0.39, 13.9, 0.43, 0.2], "20 to 40": [9.7, 0.263, 24.4, 0.47, 0.8], "40 to 60": [10.8, 0.193, 19.7, 0.47, 1.2], "60 to 80": [10.2, 0.149, 14.4, 0.44, 2.1], "80 to 100": [10.2, 0.113, 10.8, 0.41, 2.8], "100 to 120": [8.4, 0.082, 6.4, 0.36, 2.9], "120 to 140": [5.6, 0.044, 2.3, 0.26, 1.9], "140 to 160": [2.0, 0.017, 0.3, 0.12, 1.3], "160 to 180": [0.1, 0.003, 0.0, 0.07, 0.3], "180 to 200": [2.5, 0.008, 0.2, 0.08, 4.5], "200 to 220": [4.7, 0.017, 0.7, 0.1, 15.2], "220 to 240": [7.9, 0.03, 2.1, 0.16, 24.0], "240 to 260": [8.2, 0.024, 1.7, 0.15, 14.5], "260 to 280": [9.0, 0.028, 2.1, 0.17, 14.2], "280 to 300": [5.1, 0.022, 0.9, 0.11, 10.3], "300 to 320": [1.8, 0.008, 0.1, 0.05, 3.9]}}, "dielectric_response": {"method": "Perturbation theory in r²SCAN+rVV10 by our DFT code, on one shifted k-point, with the ions' part from the harmonic modes at Γ. One soft mode can dominate that part in a cell, so these are medians over every cell.", "known_error": "These weren't checked against measurements, and defect levels in a quenched cell's gap can inflate them. In 99 chalcogenide cells the electronic constant was a median 6% above that of a method in VASP, and the static one 9%. In cell 1, the program warned that the k-points may be too few for this response.", "electronic_dielectric_constant": 7.07, "static_dielectric_constant": 9.59, "mean_born_charges_e": {"As": 1.71, "Ge": 2.44, "Se": -0.73}}, "run_times": ["r²SCAN+rVV10 relaxation, perturbation theory with a field and Allen–Feldman sums in our DFT code, 6 runs (97 to 103 atoms): 989 to 1,363 s each on 16 vCPUs (AMD EPYC)."]}